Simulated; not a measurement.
{"formula": "YNi2Ge2", "space_group": "I4/mmm", "property": "dilute substitutional solute", "of": {"solute": "La"}, "method": {"name": "r²SCAN supercell, relaxed in a fixed cell and corrected for its strain", "program": "dft", "known_error": "In pure non-magnetic metals, plain r²SCAN missed 22 measured heats of solution by 0.13 eV on average and up to 0.5, 32 changes of volume by 0.6 Å³ and up to 3.8, with transition metals' the worst, and 18 bindings with a vacancy by 0.07 eV and up to 0.2, and all three heats at saturation were 0.3 to 0.7 eV too high; no compound was checked."}, "notes": ["One atom of La took the place of one of Y or Ge or Ni in a supercell of 60 atoms that repeats every 9.9 Å, and the atoms were relaxed in the fixed cell. Each of three unlike sites was calculated."], "structure": {"cell": {"a": 4.042, "c": 9.736}, "sites": [["Y", "2a", 0, 0, 0], ["Ni", "4d", 0, 0.5, 0.25], ["Ge", "4e", 0, 0, 0.3703]], "relaxed_in": "r²SCAN", "starting_structure": "a calculated one from the Materials Project"}, "values": {"replaces": "Y", "heat_of_solution_from_its_element_eV": -2.33, "chemical_potential_of_the_replaced_atom_for_that_heat_from_its_element_eV": -2.53, "heat_of_solution_at_saturation_eV": 0.12, "change_of_volume_Å3_per_solute_atom": 6.4}, "ground_state": {"method": "r²SCAN", "program": "dft", "energy_above_hull_meV_per_atom": 0, "magnetic_order": "none"}, "notes_on_the_results": {"notes": ["Its heat of solution on Y is −2.33 eV, counted from double hcp La (space group P6_3/mmc), so dissolving it gives off heat. That is for the growth of the host that favours the solute most, with a chemical potential, counted from the element at 0 K, of −2.53 eV for Y, in equilibrium with solid NiGe from the Materials Project. The heat would be 1.27 eV on Ge and 2.48 eV on Ni, in the growth that favours each. So those differences needn't be site preferences. The La prefers the site of Y to that of Ge by 4.55 eV where the host is grown poorest in Y, the site of Y to that of Ge by 2.48 eV where it is poorest in Ge, and the site of Y to that of Ge by 4.23 eV where it is poorest in Ni. At saturation the heat on Y is 0.12 eV, with chemical potentials, counted from the elements at 0 K, of −1.33 eV for La and −1.40 eV for Y, in equilibrium with solid LaNi₂Ge₂ from the Materials Project. The higher the heat at saturation, the less dissolves.", "With the La on Y, relaxing moves the nearest atoms: 10 Ge by 0.02 Å outwards on average; 8 Ni by 0.03 Å outwards. The La stays on the site, and as nearest neighbours has 10 Ge at 3.15 to 3.58 Å and 8 Ni at 3.19 Å. By the cell's stress and the host's bulk modulus, each atom of La would swell the crystal by 6.4 Å³, or 40% of a mean atom's volume. For the fixed cell's strain, 0.01 eV has been taken off its energy there. This state has no moments, and no run started with one on the solute.", "On Ge the La would change the volume by +20.2 Å³, ends 0.71 Å off the site, and has 4 Ni at 2.58 Å and 1 Ge at 3.02 Å. On Ni it would change the volume by +24.5 Å³, ends 0.82 Å off the site, and has 4 Ge at 2.79 to 2.92 Å, 4 Ni at 2.95 to 2.99 Å and 2 Y at 3.00 to 3.04 Å.", "No site between the atoms was calculated. Each cell was relaxed again after the La had been pushed 0.3 Å off its place, so that no symmetry could hold it. That gained no more than 0.02 eV. A lower form may still have been missed. Zero-point motion and the entropy of vibrations are left out."]}, "run_times": {"this_property": ["Choice of a supercell: 2 s on 16 vCPUs (AMD EPYC).", "r²SCAN single point, 3 runs (5 atoms, 2,100 k-points): 44 to 49 s each on 4 vCPUs (AMD EPYC), summing to 2.4 min.", "r²SCAN single point, 6 runs (60 atoms): from 74 s (18 k-points, spin-polarised) to 6.5 min (175 k-points) on 16 vCPUs (AMD EPYC), summing to 20 min.", "r²SCAN relaxation in a fixed cell, 9 runs (60 atoms, 18 k-points): from 37 s (4 steps) to 2.7 min (13 steps) on 16 vCPUs (AMD EPYC), summing to 14 min.", "Together these used 9.2 vCPU-hours.", "Its runs, timed or not, include those on the perfect crystal, but not any shared ones behind its elements' energies and its competing phases."]}}